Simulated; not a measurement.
{"formula": "LiGaSi2O6", "space_group": "C2/c", "property": "point defect", "of": {"defect": "Nd on Li's site"}, "method": {"name": "r²SCAN supercell at one k-point, searched from several starting structures in PBEsol, corrected for its size, and set against HSE06's band edges, with the 4f electrons of Nd held in the core, as many as Nd³⁺ has", "program": "VASP 6.6.1, with our DFT code for the band edges and the permittivity, and pydefect 0.10.1 for the correction", "known_error": "This sort of defect wasn't checked systematically, but donors' levels deeper than 0.1 eV were 0.4 eV from measured ones on average, and anion vacancies' 0.6 eV; any level at which the 4f shell of Nd gains or loses an electron is missing, and so is any charge that needs one; formation energies were 0.5 eV off for Schottky and Frenkel pairs, nearly all in halides, and a like calculation of neutral oxygen vacancies was 0.8 eV off."}, "notes": ["Charges from +2 to 0 were calculated, in a supercell of 80 atoms whose images lie 9.6 Å apart. There, at one mean-value k-point, away from Γ, VASP relaxed ten defect structures with PBEsol, and then, with r²SCAN, the best at each charge that the defect held. A relaxation stops, often at its first step in the second functional, once it is predicted to gain under 4 meV more in the first or 8 meV in the second, and that gain is counted. One that runs out of steps may have up to 50 meV left. The size correction (after Kumagai and Oba) uses a static permittivity of 7.3 to 9.6 by axis.", "The 4f electrons of Nd are held in the core, so any band edge, level or trapping that they would bring is left out.", "The remaining notes are on the crystal's structure and ground state.", "The gap in r²SCAN is typically 20 to 30% too narrow, by our tests."], "caution": "Some of these results are doubtful; see the notes after them.", "values": {"host_band_gap_eV": 6.51, "stable_charges": [2, 1], "further_charges_may_be_stable": true, "transition_levels": [{"charges": "+2/+1", "above_valence_band_eV": null, "below_conduction_band_eV": null}], "formation_energy_with_fermi_level_at_valence_band_top_eV": {"+2": -5.93, "+1": null}, "formation_energy_with_fermi_level_in_mid_gap_eV": 0.58, "growth_for_these_energies": {"favours_the_defect": "most", "chemical_potentials_from_elements_at_0_K_eV": {"Nd": -4.58, "Li": -2.04}, "in_equilibrium_with": ["the phases into which the crystal would decompose, in its place", "elemental Ga", "solid LiGaSiO₄ from the Materials Project", "solid GaO from our own calculations", "solid Nd₂Si₂O₇ from the Materials Project"]}, "unpaired_electrons_outside_4f_shells": {"+2": 0, "+1": 1}}, "structure": {"cell": {"a": 9.563, "b": 8.594, "c": 5.274, "beta": 110.34}, "sites": [["Li", "4e", 0, 0.243, 0.25], ["Ga", "4e", 0, 0.5987, 0.25], ["Si", "8f", 0.2026, 0.0912, 0.7383], ["O", "8f", 0.114, 0.4159, 0.1444], ["O", "8f", 0.133, 0.2616, 0.6707], ["O", "8f", 0.1432, -0.0034, 0.4537]], "relaxed_in": "r²SCAN", "starting_structure": "a measured one from the Crystallography Open Database"}, "ground_state": {"method": "r²SCAN", "program": "our DFT code", "energy_above_hull_meV_per_atom": 13, "magnetic_order": "none"}, "notes_on_the_results": {"notes": ["The perfect crystal gains by a distortion that a defect or a carrier set off in another calculation, so it is probably unstable at 0 K, and these numbers are for the undistorted form.", "Aligned by the mean electrostatic potential, HSE06's valence-band top lies 0.85 eV below r²SCAN's, and its conduction-band bottom 0.29 eV above r²SCAN's, whose gap is 5.38 eV with the supercell's settings. Unless it is said below, a deep level stays put while those edges move, so its depth changes by that edge's shift.", "It isn't known whether the defect can turn negative.", "At a charge of +2, it has 8 O at 2.34 to 2.69 Å, where Li had 6 O at 2.03 to 2.55 Å, and lies 0.4 Å off the site. At a charge of +1 the defect has the localised electron. 50% of its orbital is on one Ga, with 33% in all on four O nearby. The Ga's 6 bonds to O, of 1.86 to 2.14 Å, lengthen by between 0.03 and 0.41 Å.", "These energies put the crystal 13 meV per atom above its competing phases of other formulas, which is within the functional's error, so it is taken as level with them, which narrows the chemical potentials' range or fixes them.", "The following capture's numbers are only for information, and aren't settled, since the energy of one of its two charges isn't. At a charge of +1 the defect can capture a hole from the valence-band top, which frees 4.94 eV. The atoms then move, by 4.1 amu^½ Å in mass-weighted distance, and give 2.16 eV to phonons, so the emission peaks at 2.78 eV. Of that relaxation, 0.42 eV is the correction for the cell's size, mostly for the ions' polarisation beyond it. The motion and its forces are only those within the cell. By the forces that set off that motion, the phonons' mean energy is 58 meV, and so the Huang–Rhys factor is 37. That makes the band 0.83 eV wide at half its height in the cold, and 0.93 eV at 300 K. The two states' parabolas cross 0.89 eV up, which is the classical barrier to capture without light. Any error in HSE06's gap passes into these energies.", "These further numbers aren't settled. A state at a charge of 0 isn't counted, since this method can't put a further, loosely held electron on the same footing as the trapped first one. If it is counted, then by r²SCAN's own states, at +2 and 0, without the trapped one, (+2/0) lies 0.04 eV below the conduction-band bottom. A carrier in a wide orbital is counted from its band edge there, and moves with it from r²SCAN to HSE06. The energy of so spread an electron depends on the cell. At its one k-point, the perfect crystal's lowest empty level lies 0.59 eV above the conduction-band bottom.", "At a charge of +1 the electron is loosely trapped. In our tests such ones came out up to 1.1 eV deeper than in HSE06, so that charge's energy and levels aren't settled. Whether a charge more negative than +1 is stable isn't known, since that turns on an energy that this method can't give.", "These numbers aren't settled, and are only for information. With the Fermi level at the valence-band top, the formation energy came out at −0.99 eV at a charge of +1 and 5.44 eV or less at 0. A bound isn't a run's energy, but that of the next charge with a weakly bound carrier added. A localised carrier's energy is from an orbital of the distorted cell without it, and moves with its band edge from r²SCAN to HSE06. Counted from the valence-band top, the runs put the level (+2/+1) at 4.94 eV.", "O₂ is taken as no richer than at 1000 K and 1 bar, and all else is at 0 K. With the Fermi level less than 2.96 eV above the valence-band top its energy is below zero, so it would form until it had pushed the Fermi level back.", "Only the nearest neighbours are listed, so longer bonds may be left out. HSE06 often makes so wide a gap too narrow, by a few tenths of an eV or, in the widest, by over 2 eV, so levels may lie further from one edge or both than is given, and one just inside the true gap may be missed. The edges' error also passes into the formation energies of charged states, and of those with a shallow or localised carrier.", "Another form of this crystal is 1 meV per atom lower, so this one may be unstable to a distortion that this supercell can't hold."]}, "run_times": {"this_property": ["Our DFT code, r²SCAN single point (20 atoms, 48 k-points): 9 s on 4 vCPUs (AMD EPYC).", "Our DFT code, HSE06 single point with band energies (20 atoms, 30 k-points, bands at 1 k-point): 46 s on 16 vCPUs (AMD EPYC).", "Our DFT code, r²SCAN single point with band energies (20 atoms, 96 k-points, bands at 4 k-points): 13 s on 4 vCPUs (AMD EPYC).", "Our DFT code, r²SCAN DFPT Γ-point phonons, permittivity and Born charges with their ground state (20 atoms, 48 k-points, further k-points of its own for the field's response): 27 s on 16 vCPUs (AMD EPYC).", "pydefect, finite-size charge corrections, 13 runs: 2 to 3 s each on 4 vCPUs (AMD EPYC), summing to 29 s.", "Its runs, timed or not, include those on the perfect crystal, and any on an element, but not those behind its hull of competing phases."]}}